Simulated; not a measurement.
{"formula": "CaNiGa2", "space_group": "Cmcm", "property": "orbital make-up of the electronic states", "method": {"name": "r²SCAN, with Löwdin's projections of the states", "program": "our DFT code", "known_error": "In our tests on 61 crystals, our DFT code and VASP agreed within 0.05 eV on a centre and 1 point on a share nine times in ten, but another choice of orbitals often changes a share by 10 to 60% of itself, and typically moves a centre by 0.1 eV, or by 0.3 for an early metal's d and 0.7 for a metal's p."}, "notes": ["Our DFT code projects the states on free atoms' orbitals, made orthogonal by Löwdin's method, and our own script averages over energy, so counts and shares are approximate.", "A shell's centre is the mean energy of the middle 80% of its filled states, over all its element's atoms, and its marks are the means around their 10% and 90% points. Its count includes its share of the bonds, so a formally empty shell has one too.", "Energies are from the Fermi level, and states are counted down to −12 eV, or −17 for Ga 4s and Ga 4p. A shell may have gaps between its marks, so its centre is a mean and needn't be a level. Weight in a distant band can pull a mark far out, and the centre too.", "Densities of states are of both spins, and are converged to about 5%, except beside narrow peaks and in dips. Those at the Fermi level are averaged over about 0.1 eV, so beside a steep edge they take in its tail.", "The rest of the states lies in shells that aren't named, such as most elements' outer s, or in no orbital, as between the atoms. Most metals' empty p shells aren't projected on, so their neighbours' counts and shares take in part of that weight.", "The empty d shell of Ca is projected on for the shares, and not for the counts.", "The d shell of Ca is wide enough to take in part of the neighbours' states, so its weight at the Fermi level can be too high."], "values": {"filled_shells": {"Ni 3d": {"electrons_per_atom": 8.9, "centre_eV": -1.93, "lower_mark_eV": -3.1, "upper_mark_eV": -1.0}, "Ga 4s": {"electrons_per_atom": 1.3, "centre_eV": -6.42, "lower_mark_eV": -9.2, "upper_mark_eV": -2.1}, "Ga 4p": {"electrons_per_atom": 2.5, "centre_eV": -2.88, "lower_mark_eV": -7.1, "upper_mark_eV": -0.5}}, "states_at_the_fermi_level_per_eV_per_atom": 0.45, "mean_states_per_eV_per_atom_in_ranges_from_the_fermi_level": {"−1.5 to 0 eV": 0.67, "−0.3 to 0 eV": 0.46, "0 to 0.3 eV": 0.42, "0 to 1.5 eV": 0.33}, "shares_at_the_fermi_level_percent": {"Ga 4p": 45, "Ni 3d": 24, "Ca 3d": 19, "Ga 4s": 5, "the rest": 7}, "states_at_the_fermi_level_per_eV_per_atom_of_its_element": {"Ca 3d": 0.34, "Ni 3d": 0.42, "Ga 4s": 0.049, "Ga 4p": 0.4}}, "structure": {"cell": {"a": 4.003, "b": 10.407, "c": 6.898}, "sites": [["Ca", "4c", 0, 0.0552, 0.25], ["Ni", "4c", 0, 0.7813, 0.25], ["Ga", "8f", 0, 0.3349, 0.0573]], "relaxed_in": "r²SCAN", "starting_structure": "a measured one from the Crystallography Open Database"}, "ground_state": {"method": "r²SCAN", "program": "our DFT code", "energy_above_hull_meV_per_atom": 5, "magnetic_order": "none"}, "notes_on_the_results": {"notes": ["Within 1.5 eV of the Fermi level the density of states, per eV and atom and averaged over about 0.1 eV, is highest (1.00) at −1.45 eV. Within 1.5 eV of the Fermi level it is lowest (0.27) at +1.35 eV."]}, "run_times": {"this_property": ["Our DFT code, r²SCAN single point with density of states, 2 runs (8 atoms, 500 k-points, 3,240-point k-mesh for the density of states): 21 to 22 s each on 16 vCPUs (AMD EPYC).", "Of these, the runs added for the analysis of the shells used 5.9 vCPU-minutes.", "Of these, the runs added for the analysis of the Fermi level used 5.6 vCPU-minutes."]}}